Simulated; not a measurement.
{"formula": "Rb2SnF6", "space_group": "P-3m1", "property": "Bader charges", "method": {"name": "r²SCAN, with Bader's analysis of the density", "program": "our DFT code", "known_error": "In our tests on over 100 crystals, our DFT code's and VASP's mean charges of an element differed by 0.01 e in the median, and by about 0.3 e at most, in perchlorates, where our DFT code's match a calculation with all the electrons."}, "notes": ["A Bader charge is not an oxidation state: in a salt it's usually smaller, and in an alloy it also counts how the atoms share the space.", "Our own script averages the atoms' charges, and gives any maximum of the density on a bond between two like atoms of a non-metal or metalloid to those atoms.", "The values leave out spin–orbit coupling.", "The remaining notes are on the crystal's structure and ground state.", "The gap of a halide in r²SCAN is typically 25 to 35% too narrow, by our tests."], "caution": "The crystal's structure or ground state is in some doubt; see the notes after the results.", "structure": {"cell": {"a": 6.044, "c": 4.785}, "sites": [["Rb", "2d", "1/3", "2/3", 0.3001], ["Sn", "1a", 0, 0, 0], ["F", "6i", 0.1578, 0.8422, 0.7732]], "relaxed_in": "r²SCAN", "starting_structure": "a calculated one from the Materials Project"}, "values": {"mean_charges_e": {"Rb": 0.92, "Sn": 2.81, "F": -0.78}, "mean_basin_volumes_Å3": {"Rb": 24.5, "Sn": 9.2, "F": 15.5}}, "ground_state": {"method": "r²SCAN", "program": "our DFT code", "energy_above_hull_meV_per_atom": 0, "magnetic_order": "none"}, "notes_on_the_results": {"notes": ["The remaining notes are on the crystal's structure and ground state.", "Learned potentials relaxed some other structures of this formula and put them higher, and DFT didn't calculate them, so one may still be lower."]}, "run_times": {"this_property": ["Our DFT code, r²SCAN single point with Bader charges (9 atoms, 252 k-points): 8 s on 4 vCPUs (Intel Xeon)."]}}